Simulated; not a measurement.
{"formula": "La4RuSe2S", "space_group": "P2/m", "property": "optical response and colour of a metal", "method": {"name": "r²SCAN+rVV10", "program": "dft", "known_error": "In our tests on 21 metals, its reflectance near 633 nm missed the measured one by 4 percentage points in the median, but by 19 to 28 in copper, TiN and AuAl₂, and in an earlier test by 38 in VN."}, "notes": ["The spectrum is that of independent particles, without local fields or spin–orbit coupling. The free electrons' damping isn't calculated, but taken as 0.1 eV. The transitions between bands are smeared by 0.1 eV, and their lifetimes, which would smooth peaks and dips, are left out.", "A reflectance is a flat surface's at normal incidence, and the colour is that of its mirror reflection in daylight. They and ε are means over polarisations. The film is free-standing and has that mean ε, and the sunlight is AM1.5G. The sphere is far smaller than the wavelength, and a value for a range is a mean over photon energy.", "r²SCAN+rVV10 misplaces the f levels of La, so the transitions from or to them are unreliable.", "The lowest plasmon is taken as the first energy at which ε₁ rises through zero with an ε₂ under 2, or under 5 if that zero is sharp. The strongest peak of energy loss can lie far higher. Over 8 eV ε₁ often grazes zero, so the plasmon can be many eV wide, and another zero could have counted. Its energy hasn't been tested against measurement."], "values": {"unscreened_plasma_energy_of_free_electrons_eV": 2.69, "least_unscreened_plasma_energy_over_polarisations_eV": 2.05, "polarisation_of_plasmon_and_onset": "in the direction in which the crystal conducts best", "lowest_plasmon_eV": 11.24, "interband_onset_eV": null, "reflectance_percent": {"450 nm": 35, "550 nm": 34, "633 nm": 31, "650 nm": 32}, "permittivity_at_633_nm": {"ε1": 6.7, "ε2": 7.9}, "interband_ε2": {"0.5 eV": 25, "0.75 eV": 10, "1 eV": 5.3, "1.25 eV": 4.8, "1.5 eV": 7.5, "2 eV": 7.6, "3 eV": 8.9, "5 eV": 9.3}, "colour_CIELAB": {"L*": 65, "a*": -5, "b*": -2, "C*": 5}, "sunlight_absorbed_by_an_opaque_piece_percent": 63, "daylight_through_a_10_nm_film_percent": 43, "width_of_hyperbolic_range_eV": 0.0, "absorption_of_a_small_sphere_in_water_um2_per_um3": {"400 to 700 nm": 14, "700 to 1350 nm": 8.6}, "mean_interband_ε2_from_800_to_2500_nm": 8.8}, "structure": {"cell": {"a": 7.348, "b": 4.191, "c": 7.469, "beta": 107.54}, "sites": [["La", "2m", 0.2383, 0, 0.775], ["La", "2n", 0.2389, 0.5, 0.2315], ["Ru", "1a", 0, 0, 0], ["Se", "1f", 0, 0.5, 0.5], ["Se", "1g", 0.5, 0, 0.5], ["S", "1e", 0.5, 0.5, 0]], "relaxed_in": "r²SCAN+rVV10", "starting_structure": "a calculated one from the Alexandria database"}, "ground_state": {"method": "r²SCAN+rVV10", "program": "dft", "energy_above_hull_meV_per_atom": 37, "magnetic_order": "none"}, "notes_on_the_results": {"notes": ["The free electrons' plasma energy is 2.69 eV (3.2 along b, 2.7 at 45° from a and 2.1 at 27° from c). The plasmon is given for light polarised in the direction in which the crystal conducts best. That polarisation's ε₁ first rises through zero at 1.19 eV, but with an ε₂ of 6.5 that is too damped to count as a plasmon. The lowest zero that is sharp, or has little loss, is the plasmon at 11.24 eV.", "Up to 8 eV, the mean ε₂ of the transitions between bands has local peaks of 11 at 2.5 eV and 9.7 at 5.4 eV. For light polarised in the direction in which the crystal conducts best, the ε₂ of the transitions between bands is already over 1 at 0.3 eV, the lowest energy that is looked at, so no onset is given. A clear window, in which it stays under 1 just above the plasmon, is looked for only where the plasmon lies under 5 eV.", "At 633 nm, by axis, ε is 4.5 + 6.4i at 52° from a, 6.6 + 5.4i along b and 9.1 + 12i at 34° from c. Depending on the polarisation, the reflectance runs from 27 to 40%, a contrast of 13 points.", "Between 0.5 and 5 eV, a small sphere of it in water absorbs with its most prominent peak at 1.02 eV, where its cross-section for each volume is 13 μm² per μm³ and ε is −2.3 + 4.7i for the polarisation that absorbs most. By 5 eV that cross-section has risen further, to 38. The sphere's plasmon needs ε₁ near −3.5 and a small ε₂.", "From 6.40 eV to 6.99 eV, ε₁ is negative for one polarisation and positive for another, and that is the widest of several such stretches. But to count as hyperbolic it has to be larger in size than ε₂ in both, and no such range is 0.05 eV wide. Within that stretch it comes nearest at 6.48 eV, where ε is −0.55 + 5.8i at 45° from a and 0.43 + 5.7i at 27° from c."]}, "run_times": {"this_property": ["r²SCAN+rVV10 single point with independent-particle optics (8 atoms, 294 k-points, 147-point k-mesh for the optics, 164 bands, k·p interpolation between the k-points): 43 s on 16 vCPUs (AMD EPYC)."]}}